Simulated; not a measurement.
{"material": "amorphous Be₀.₇Si₀.₃O₁.₃ on GaN", "family": "amorphous insulators on GaN and silicon carbide", "design": {"channel": "GaN", "host": "Be", "guest": "Si", "share": 0.3, "nitrogen": 0}, "what": "one periodic stack of amorphous Be₀.₇Si₀.₃O₁.₃ and GaN(0001), with two interfaces", "formula": "Be42Ga120H18N120O87Si18", "method": "Quenched from the melt with the learned potential PET-MAD, and partly relaxed in r²SCAN with the channel's inner planes held. The barriers use this stack's line-up, HSE06 edges for the channel, and dielectric-dependent PBE0 edges for the vibrating glass. The channel is two mirrored halves, whose backs are capped with hydrogen and face each other across a gap.", "check_against_measurements": {"summary": "Barriers for holes were compared with 18 photoemission values from three groups, mostly of simple oxides on GaN. A change of insulator within one group's values was 0.63 eV off, against 1.03 eV for predicting no change, but among the metal oxides alone it was hardly better than predicting no change. Barriers for electrons failed the same check (1.6 eV off, no better than no change), and oxynitrides, the interface's own dipole and the other properties are unchecked.", "properties": {"barrier for holes": {"bar": "missed, with an error in a change of 0.63 eV, where 0.5 was allowed and predicting no change gives 1.03", "least_change_taken_as_resolved": "0.65 eV"}}, "failed": {"barrier for electrons": "an error in a change of 1.63 eV, against a bar of 0.50 and 1.60 for predicting no change"}}, "known_limit": "Against 12 measured cases on GaN and SiC, ten of this method's conduction edges were within about 0.8 eV, as often high as low. MgO's was about 3 eV too low, and that of an oxide of Al and Ti 1.5 eV too high. So a change in the barrier for electrons between insulators was no better than predicting none.", "caveats": ["By our own rule, a cell is partly crystallised if its cations' strongest Bragg peak is over half a perfect crystal's. Glassy ones have 0.15 to 0.4 of it, and some lie between.", "The hybrid's gaps of these glasses can miss those of real films by about 2 eV either way. Silica's is 9.9 eV against a measured 8.9 (Afanas'ev and Stesmans, 2000), and MgO's barriers on GaN are 2.3 eV for holes and 0.1 for electrons, against a measured 1.2 and 2.8 (Supardan and colleagues, 2019)."], "quench_ps": 13.8, "partly_crystallised": false, "strongest_bragg_peak_of_the_cations": 0.17, "barriers_ev": {"electrons": 3.285, "holes": 2.117}, "r2scan_gap_at_one_k_point_ev": 1.797, "largest_force_left_ev_angstrom": 0.12, "structure_from_learned_potential": {"lattice_angstrom": [[9.567, 5.524, 0.0], [-9.567, 5.524, 0.0], [0.0, 0.0, 45.923]], "sites_fractional": [["Ga", 0.0001, 0.5125, 0.6113], ["Ga", 0.1676, 0.8336, 0.6063], ["Ga", 0.0029, 0.9973, 0.6083], ["Ga", 0.1775, 0.3391, 0.6123], ["Ga", 0.3288, 0.6616, 0.6097], ["Ga", 0.3303, 0.1649, 0.6096], ["Ga", 0.5067, 0.5013, 0.6096], ["Ga", 0.666, 0.8317, 0.6091], ["Ga", 0.4978, 0.9946, 0.6107], ["Ga", 0.6653, 0.3255, 0.6143], ["Ga", 0.8346, 0.6677, 0.6127], ["Ga", 0.8385, 0.1651, 0.611], ["N", 0.1667, 0.6669, 0.5948], ["N", 0.3357, 0.002, 0.5955], ["N", 0.1668, 0.1691, 0.5958], ["N", 0.3395, 0.5002, 0.5962], ["N", 0.4952, 0.8289, 0.5965], ["N", 0.502, 0.3287, 0.598], ["N", 0.6685, 0.6676, 0.596], ["N", 0.8359, 0.9999, 0.5962], ["N", 0.6683, 0.1627, 0.5985], ["N", 0.823, 0.4934, 0.5977], ["N", 0.9976, 0.8279, 0.5955], ["N", 0.0054, 0.3403, 0.6005], ["Ga", 0.1666, 0.666, 0.5533], ["Ga", 0.3342, 0.0008, 0.5536], ["Ga", 0.167, 0.1674, 0.554], ["Ga", 0.3342, 0.4997, 0.5542], ["Ga", 0.4988, 0.8326, 0.5542], ["Ga", 0.5011, 0.3326, 0.5549], ["Ga", 0.6672, 0.6667, 0.5541], ["Ga", 0.8336, 0.0001, 0.554], ["Ga", 0.6668, 0.1668, 0.5551], ["Ga", 0.831, 0.499, 0.5552], ["Ga", 0.9984, 0.8317, 0.5536], ["Ga", 0.0015, 0.3349, 0.5556], ["N", 0.0, 0.5, 0.5405], ["N", 0.1667, 0.8333, 0.5405], ["N", 0.0, 0.0, 0.5405], ["N", 0.1667, 0.3333, 0.5405], ["N", 0.3333, 0.6667, 0.5405], ["N", 0.3333, 0.1667, 0.5405], ["N", 0.5, 0.5, 0.5405], ["N", 0.6667, 0.8333, 0.5405], ["N", 0.5, 0.0, 0.5405], ["N", 0.6667, 0.3333, 0.5405], ["N", 0.8333, 0.6667, 0.5405], ["N", 0.8333, 0.1667, 0.5405], ["Ga", 0.0, 0.5, 0.4979], ["Ga", 0.1667, 0.8333, 0.4979], ["Ga", 0.0, 0.0, 0.4979], ["Ga", 0.1667, 0.3333, 0.4979], ["Ga", 0.3333, 0.6667, 0.4979], ["Ga", 0.3333, 0.1667, 0.4979], ["Ga", 0.5, 0.5, 0.4979], ["Ga", 0.6667, 0.8333, 0.4979], ["Ga", 0.5, 0.0, 0.4979], ["Ga", 0.6667, 0.3333, 0.4979], ["Ga", 0.8333, 0.6667, 0.4979], ["Ga", 0.8333, 0.1667, 0.4979], ["N", 0.1667, 0.6667, 0.4839], ["N", 0.3333, 1.0, 0.4839], ["N", 0.1667, 0.1667, 0.4839], ["N", 0.3333, 0.5, 0.4839], ["N", 0.5, 0.8333, 0.4839], ["N", 0.5, 0.3333, 0.4839], ["N", 0.6667, 0.6667, 0.4839], ["N", 0.8333, 1.0, 0.4839], ["N", 0.6667, 0.1667, 0.4839], ["N", 0.8333, 0.5, 0.4839], ["N", 0.0, 0.8333, 0.4839], ["N", 1.0, 0.3333, 0.4839], ["Ga", 0.1667, 0.6667, 0.4413], ["Ga", 0.3333, 1.0, 0.4413], ["Ga", 0.1667, 0.1667, 0.4413], ["Ga", 0.3333, 0.5, 0.4413], ["Ga", 0.5, 0.8333, 0.4413], ["Ga", 0.5, 0.3333, 0.4413], ["Ga", 0.6667, 0.6667, 0.4413], ["Ga", 0.8333, 1.0, 0.4413], ["Ga", 0.6667, 0.1667, 0.4413], ["Ga", 0.8333, 0.5, 0.4413], ["Ga", 0.0, 0.8333, 0.4413], ["Ga", 1.0, 0.3333, 0.4413], ["N", 0.0, 0.5, 0.4274], ["N", 0.1667, 0.8333, 0.4274], ["N", 0.0, 0.0, 0.4274], ["N", 0.1667, 0.3333, 0.4274], ["N", 0.3333, 0.6667, 0.4274], ["N", 0.3333, 0.1667, 0.4274], ["N", 0.5, 0.5, 0.4274], ["N", 0.6667, 0.8333, 0.4274], ["N", 0.5, 0.0, 0.4274], ["N", 0.6667, 0.3333, 0.4274], ["N", 0.8333, 0.6667, 0.4274], ["N", 0.8333, 0.1667, 0.4274], ["Ga", 0.0, 0.5, 0.3848], ["Ga", 0.1667, 0.8333, 0.3848], ["Ga", 0.0, 0.0, 0.3848], ["Ga", 0.1667, 0.3333, 0.3848], ["Ga", 0.3333, 0.6667, 0.3848], ["Ga", 0.3333, 0.1667, 0.3848], ["Ga", 0.5, 0.5, 0.3848], ["Ga", 0.6667, 0.8333, 0.3848], ["Ga", 0.5, 0.0, 0.3848], ["Ga", 0.6667, 0.3333, 0.3848], ["Ga", 0.8333, 0.6667, 0.3848], ["Ga", 0.8333, 0.1667, 0.3848], ["N", 0.1667, 0.6667, 0.3708], ["N", 0.3333, 1.0, 0.3708], ["N", 0.1667, 0.1667, 0.3708], ["N", 0.3333, 0.5, 0.3708], ["N", 0.5, 0.8333, 0.3708], ["N", 0.5, 0.3333, 0.3708], ["N", 0.6667, 0.6667, 0.3708], ["N", 0.8333, 1.0, 0.3708], ["N", 0.6667, 0.1667, 0.3708], ["N", 0.8333, 0.5, 0.3708], ["N", 0.0, 0.8333, 0.3708], ["N", 1.0, 0.3333, 0.3708], ["H", 0.3333, 1.0, 0.3486], ["H", 0.1667, 0.1667, 0.3486], ["H", 0.3333, 0.5, 0.3486], ["H", 0.5, 0.8333, 0.3486], ["H", 0.6667, 0.6667, 0.3486], ["H", 0.6667, 0.1667, 0.3486], ["H", 0.8333, 0.5, 0.3486], ["H", 0.0, 0.8333, 0.3486], ["H", 1.0, 0.3333, 0.3486], ["Ga", 0.003, 0.4974, 0.9998], ["Ga", 0.159, 0.8295, 0.002], ["Ga", 0.9958, 0.0101, 0.9942], ["Ga", 0.1523, 0.3175, 0.9981], ["Ga", 0.3295, 0.6693, 0.0007], ["Ga", 0.3358, 0.1652, 0.0073], ["Ga", 0.4971, 0.5007, 0.9996], ["Ga", 0.6634, 0.8309, 0.999], ["Ga", 0.504, 0.0, 0.9969], ["Ga", 0.6688, 0.3341, 0.0018], ["Ga", 0.8292, 0.6637, 0.0018], ["Ga", 0.8282, 0.1651, 0.0013], ["N", 0.162, 0.6662, 0.0152], ["N", 0.3343, 0.9959, 0.0127], ["N", 0.1685, 0.1615, 0.0143], ["N", 0.3241, 0.494, 0.0117], ["N", 0.5016, 0.8358, 0.0138], ["N", 0.5001, 0.3353, 0.0144], ["N", 0.6606, 0.6639, 0.0149], ["N", 0.8304, 0.9973, 0.0132], ["N", 0.6608, 0.1646, 0.015], ["N", 0.8374, 0.5001, 0.0143], ["N", 0.9959, 0.8368, 0.0134], ["N", 0.9972, 0.3313, 0.0149], ["Ga", 0.1657, 0.6659, 0.057], ["Ga", 0.3344, 0.9977, 0.0568], ["Ga", 0.1644, 0.1655, 0.0569], ["Ga", 0.3315, 0.4988, 0.0554], ["Ga", 0.5014, 0.8345, 0.056], ["Ga", 0.5017, 0.3355, 0.0574], ["Ga", 0.6658, 0.667, 0.0567], ["Ga", 0.8335, 0.9991, 0.0556], ["Ga", 0.6659, 0.1657, 0.0567], ["Ga", 0.8351, 0.5005, 0.0566], ["Ga", 0.9992, 0.8348, 0.0558], ["Ga", 0.9998, 0.3334, 0.0566], ["N", 0.0, 0.5, 0.0705], ["N", 0.1667, 0.8333, 0.0705], ["N", 0.0, 0.0, 0.0705], ["N", 0.1667, 0.3333, 0.0705], ["N", 0.3333, 0.6667, 0.0705], ["N", 0.3333, 0.1667, 0.0705], ["N", 0.5, 0.5, 0.0705], ["N", 0.6667, 0.8333, 0.0705], ["N", 0.5, 0.0, 0.0705], ["N", 0.6667, 0.3333, 0.0705], ["N", 0.8333, 0.6667, 0.0705], ["N", 0.8333, 0.1667, 0.0705], ["Ga", 0.0, 0.5, 0.1131], ["Ga", 0.1667, 0.8333, 0.1131], ["Ga", 0.0, 0.0, 0.1131], ["Ga", 0.1667, 0.3333, 0.1131], ["Ga", 0.3333, 0.6667, 0.1131], ["Ga", 0.3333, 0.1667, 0.1131], ["Ga", 0.5, 0.5, 0.1131], ["Ga", 0.6667, 0.8333, 0.1131], ["Ga", 0.5, 0.0, 0.1131], ["Ga", 0.6667, 0.3333, 0.1131], ["Ga", 0.8333, 0.6667, 0.1131], ["Ga", 0.8333, 0.1667, 0.1131], ["N", 0.1667, 0.6667, 0.127], ["N", 0.3333, 1.0, 0.127], ["N", 0.1667, 0.1667, 0.127], ["N", 0.3333, 0.5, 0.127], ["N", 0.5, 0.8333, 0.127], ["N", 0.5, 0.3333, 0.127], ["N", 0.6667, 0.6667, 0.127], ["N", 0.8333, 1.0, 0.127], ["N", 0.6667, 0.1667, 0.127], ["N", 0.8333, 0.5, 0.127], ["N", 0.0, 0.8333, 0.127], ["N", 1.0, 0.3333, 0.127], ["Ga", 0.1667, 0.6667, 0.1697], ["Ga", 0.3333, 1.0, 0.1697], ["Ga", 0.1667, 0.1667, 0.1697], ["Ga", 0.3333, 0.5, 0.1697], ["Ga", 0.5, 0.8333, 0.1697], ["Ga", 0.5, 0.3333, 0.1697], ["Ga", 0.6667, 0.6667, 0.1697], ["Ga", 0.8333, 1.0, 0.1697], ["Ga", 0.6667, 0.1667, 0.1697], ["Ga", 0.8333, 0.5, 0.1697], ["Ga", 0.0, 0.8333, 0.1697], ["Ga", 1.0, 0.3333, 0.1697], ["N", 0.0, 0.5, 0.1836], ["N", 0.1667, 0.8333, 0.1836], ["N", 0.0, 0.0, 0.1836], ["N", 0.1667, 0.3333, 0.1836], ["N", 0.3333, 0.6667, 0.1836], ["N", 0.3333, 0.1667, 0.1836], ["N", 0.5, 0.5, 0.1836], ["N", 0.6667, 0.8333, 0.1836], ["N", 0.5, 0.0, 0.1836], ["N", 0.6667, 0.3333, 0.1836], ["N", 0.8333, 0.6667, 0.1836], ["N", 0.8333, 0.1667, 0.1836], ["Ga", 0.0, 0.5, 0.2262], ["Ga", 0.1667, 0.8333, 0.2262], ["Ga", 0.0, 0.0, 0.2262], ["Ga", 0.1667, 0.3333, 0.2262], ["Ga", 0.3333, 0.6667, 0.2262], ["Ga", 0.3333, 0.1667, 0.2262], ["Ga", 0.5, 0.5, 0.2262], ["Ga", 0.6667, 0.8333, 0.2262], ["Ga", 0.5, 0.0, 0.2262], ["Ga", 0.6667, 0.3333, 0.2262], ["Ga", 0.8333, 0.6667, 0.2262], ["Ga", 0.8333, 0.1667, 0.2262], ["N", 0.1667, 0.6667, 0.2402], ["N", 0.3333, 1.0, 0.2402], ["N", 0.1667, 0.1667, 0.2402], ["N", 0.3333, 0.5, 0.2402], ["N", 0.5, 0.8333, 0.2402], ["N", 0.5, 0.3333, 0.2402], ["N", 0.6667, 0.6667, 0.2402], ["N", 0.8333, 1.0, 0.2402], ["N", 0.6667, 0.1667, 0.2402], ["N", 0.8333, 0.5, 0.2402], ["N", 0.0, 0.8333, 0.2402], ["N", 1.0, 0.3333, 0.2402], ["H", 0.3333, 1.0, 0.2624], ["H", 0.1667, 0.1667, 0.2624], ["H", 0.3333, 0.5, 0.2624], ["H", 0.5, 0.8333, 0.2624], ["H", 0.6667, 0.6667, 0.2624], ["H", 0.6667, 0.1667, 0.2624], ["H", 0.8333, 0.5, 0.2624], ["H", 0.0, 0.8333, 0.2624], ["H", 1.0, 0.3333, 0.2624], ["O", 0.0831, 0.4387, 0.7945], ["O", 0.3499, 0.082, 0.8753], ["Si", 0.7191, 0.7895, 0.7641], ["Be", 0.7381, 0.1905, 0.6722], ["O", 0.3134, 0.2346, 0.798], ["Be", 0.5005, 0.9134, 0.6745], ["O", 0.5033, 0.4868, 0.9592], ["Be", 0.9756, 0.061, 0.7048], ["O", 0.3784, 0.8756, 0.7682], ["O", 0.7037, 0.5066, 0.6927], ["Be", 0.5566, 0.0628, 0.8262], ["O", 0.9735, 0.6042, 0.6435], ["Be", 0.4634, 0.1912, 0.7369], ["Si", 0.1433, 0.9867, 0.7459], ["O", 0.2463, 0.4349, 0.9472], ["O", 0.1906, 0.8535, 0.6473], ["O", 0.8007, 0.3029, 0.6991], ["Be", 0.1525, 0.8056, 0.8191], ["O", 0.1476, 0.8395, 0.7398], ["O", 0.013, 0.8085, 0.8244], ["O", 0.4549, 0.5144, 0.8058], ["O", 0.8205, 0.7712, 0.7865], ["O", 0.8807, 0.4086, 0.8837], ["O", 0.6161, 0.3098, 0.8698], ["Be", 0.9075, 0.6529, 0.8408], ["Be", 0.3901, 0.9834, 0.8593], ["Be", 0.7025, 0.4848, 0.9494], ["Be", 0.8614, 0.2594, 0.8999], ["Be", 0.8687, 0.1636, 0.8486], ["Be", 0.7598, 0.6124, 0.7243], ["O", 0.0066, 0.9857, 0.7328], ["Si", 0.4052, 0.4931, 0.9341], ["Si", 0.0027, 0.3096, 0.7728], ["Si", 0.2674, 0.6328, 0.6797], ["Si", 0.0657, 0.8743, 0.9385], ["Si", 0.3173, 0.7169, 0.8415], ["O", 0.6008, 0.0076, 0.7984], ["Be", 0.4798, 0.6556, 0.8], ["Be", 0.6801, 0.2038, 0.9498], ["Si", 0.8231, 0.6707, 0.9011], ["O", 0.1125, 0.9804, 0.7808], ["O", 0.2751, 0.8433, 0.8414], ["O", 0.7986, 0.7124, 0.6503], ["O", 0.2833, 0.1162, 0.7314], ["O", 0.2536, 0.5916, 0.6456], ["Si", 0.35, 0.7005, 0.9061], ["Si", 0.7234, 0.3637, 0.8951], ["O", 0.159, 0.8314, 0.9599], ["O", 0.4225, 0.3366, 0.8494], ["O", 0.7933, 0.9707, 0.7665], ["Be", 0.4371, 0.1888, 0.7949], ["Be", 0.4861, 0.8575, 0.7862], ["O", 0.1847, 0.0183, 0.9232], ["Be", 0.6506, 0.0138, 0.8824], ["Be", 0.1611, 0.1319, 0.6594], ["Be", 0.0631, 0.5626, 0.8092], ["O", 0.8359, 0.2158, 0.7788], ["O", 0.0438, 0.4954, 0.9607], ["O", 0.6079, 0.9221, 0.9113], ["O", 0.3355, 0.7284, 0.9643], ["Be", 0.3249, 0.0008, 0.6536], ["O", 0.039, 0.1799, 0.9695], ["Be", 0.2155, 0.346, 0.6856], ["Be", 0.9286, 0.4272, 0.8519], ["O", 0.7119, 0.239, 0.9161], ["Be", 0.2708, 0.7962, 0.9484], ["O", 0.5321, 0.4888, 0.6496], ["O", 0.2136, 0.349, 0.8336], ["O", 0.5666, 0.7595, 0.776], ["O", 0.0029, 0.7933, 0.6874], ["Si", 0.0705, 0.7236, 0.6665], ["Be", 0.3539, 0.3337, 0.8796], ["Be", 0.9695, 0.8429, 0.7939], ["O", 0.3093, 0.1327, 0.6506], ["O", 0.8267, 0.0571, 0.824], ["O", 0.1411, 0.6656, 0.6887], ["O", 0.5313, 0.045, 0.957], ["O", 0.2002, 0.2012, 0.8804], ["O", 0.1735, 0.5744, 0.8368], ["Be", 0.1414, 0.203, 0.8494], ["O", 0.6715, 0.3412, 0.9621], ["Be", 0.0393, 0.9412, 0.8428], ["Be", 0.9175, 0.8566, 0.6672], ["O", 0.6503, 0.028, 0.6865], ["Si", 0.753, 0.9857, 0.669], ["Be", 0.509, 0.9485, 0.9309], ["O", 0.082, 0.0811, 0.8284], ["Be", 0.0078, 0.7337, 0.7201], ["O", 0.2058, 0.4803, 0.6973], ["O", 0.0103, 0.3758, 0.7402], ["O", 0.7452, 0.7488, 0.9151], ["Be", 0.1419, 0.1299, 0.7962], ["Be", 0.4803, 0.2284, 0.8534], ["Be", 0.9404, 0.2025, 0.9494], ["O", 0.4194, 0.7426, 0.8144], ["O", 0.648, 0.8656, 0.6472], ["O", 0.9349, 0.538, 0.8295], ["O", 0.5405, 0.0033, 0.858], ["O", 0.3616, 0.3577, 0.6961], ["O", 0.3874, 0.7144, 0.8719], ["O", 0.9574, 0.9029, 0.9572], ["O", 0.5373, 0.2381, 0.7074], ["O", 0.8903, 0.619, 0.7342], ["O", 0.0674, 0.9316, 0.8737], ["Be", 0.1415, 0.501, 0.7271], ["Be", 0.9404, 0.0734, 0.7494], ["O", 0.8277, 0.6547, 0.867], ["O", 0.0576, 0.1943, 0.7728], ["Be", 0.8898, 0.2643, 0.7201], ["O", 0.4133, 0.4165, 0.9058], ["O", 0.4739, 0.1415, 0.8244], ["O", 0.6801, 0.818, 0.9595], ["O", 0.4555, 0.9864, 0.6503], ["Be", 0.1162, 0.4122, 0.8284], ["O", 0.9725, 0.3191, 0.8432], ["Si", 0.6771, 0.3457, 0.6914], ["Si", 0.2239, 0.7615, 0.7607], ["O", 0.7868, 0.6339, 0.9628], ["O", 0.6762, 0.2939, 0.656], ["O", 0.412, 0.7681, 0.6867], ["O", 0.9779, 0.7443, 0.9166], ["O", 0.8065, 0.1279, 0.879], ["O", 0.0304, 0.9934, 0.6472], ["O", 0.1331, 0.7125, 0.7918], ["O", 0.8543, 0.9407, 0.6847], ["Be", 0.6315, 0.803, 0.9259], ["O", 0.9069, 0.1363, 0.7212], ["O", 0.1896, 0.5725, 0.9098], ["O", 0.459, 0.658, 0.9221], ["O", 0.7345, 0.5006, 0.914], ["O", 0.8037, 0.1784, 0.9621], ["O", 0.8348, 0.145, 0.6522], ["Be", 0.6776, 0.5789, 0.6654], ["Be", 0.3959, 0.3754, 0.6639], ["Si", 0.36, 0.3675, 0.8199], ["Si", 0.2009, 0.055, 0.8887], ["Si", 0.1147, 0.4541, 0.9351], ["O", 0.2335, 0.3181, 0.6497], ["O", 0.1283, 0.1673, 0.6919], ["O", 0.7053, 0.7105, 0.7341], ["O", 0.2099, 0.6343, 0.7429], ["Be", 0.7893, 0.7723, 0.9503], ["O", 0.5062, 0.2095, 0.767], ["Be", 0.2713, 0.2125, 0.7084], ["O", 0.3514, 0.8423, 0.918], ["O", 0.9958, 0.3022, 0.9216], ["Si", 0.7649, 0.0601, 0.7933]]}, "structure_after_r2scan": {"lattice_angstrom": [[9.567, 5.524, 0.0], [-9.567, 5.524, 0.0], [0.0, 0.0, 45.923]], "sites_fractional": [["Ga", 0.0006, 0.5135, 0.6119], ["Ga", 0.1682, 0.8338, 0.6069], ["Ga", 0.0037, 0.9985, 0.6088], ["Ga", 0.1782, 0.3404, 0.6126], ["Ga", 0.3293, 0.6619, 0.6102], ["Ga", 0.3316, 0.1662, 0.6102], ["Ga", 0.5082, 0.503, 0.61], ["Ga", 0.6664, 0.8329, 0.6097], ["Ga", 0.4985, 0.9954, 0.6114], ["Ga", 0.6665, 0.3267, 0.6145], ["Ga", 0.8359, 0.6691, 0.6132], ["Ga", 0.8388, 0.1662, 0.6116], ["N", 0.1673, 0.6674, 0.5951], ["N", 0.3361, 0.0025, 0.5959], ["N", 0.1681, 0.1701, 0.5962], ["N", 0.3405, 0.501, 0.5965], ["N", 0.4956, 0.8296, 0.5969], ["N", 0.5028, 0.33, 0.5983], ["N", 0.6697, 0.6694, 0.5963], ["N", 0.8364, 0.001, 0.5966], ["N", 0.6688, 0.1633, 0.5987], ["N", 0.8241, 0.4948, 0.5978], ["N", 0.9991, 0.8293, 0.5959], ["N", 0.0056, 0.3412, 0.6008], ["Ga", 0.1667, 0.6662, 0.5536], ["Ga", 0.3343, 0.0009, 0.5539], ["Ga", 0.1671, 0.1675, 0.5542], ["Ga", 0.3343, 0.4999, 0.5544], ["Ga", 0.4988, 0.8326, 0.5545], ["Ga", 0.5012, 0.3327, 0.5551], ["Ga", 0.6673, 0.6669, 0.5544], ["Ga", 0.8336, 0.0002, 0.5543], ["Ga", 0.6668, 0.1669, 0.5554], ["Ga", 0.8309, 0.4991, 0.5553], ["Ga", 0.9985, 0.8317, 0.5539], ["Ga", 0.0015, 0.335, 0.5558], ["N", 0.0, 0.5, 0.5405], ["N", 0.1667, 0.8333, 0.5405], ["N", 0.0, 0.0, 0.5405], ["N", 0.1667, 0.3333, 0.5405], ["N", 0.3333, 0.6667, 0.5405], ["N", 0.3333, 0.1667, 0.5405], ["N", 0.5, 0.5, 0.5405], ["N", 0.6667, 0.8333, 0.5405], ["N", 0.5, 0.0, 0.5405], ["N", 0.6667, 0.3333, 0.5405], ["N", 0.8333, 0.6667, 0.5405], ["N", 0.8333, 0.1667, 0.5405], ["Ga", 0.0, 0.5, 0.4979], ["Ga", 0.1667, 0.8333, 0.4979], ["Ga", 0.0, 0.0, 0.4979], ["Ga", 0.1667, 0.3333, 0.4979], ["Ga", 0.3333, 0.6667, 0.4979], ["Ga", 0.3333, 0.1667, 0.4979], ["Ga", 0.5, 0.5, 0.4979], ["Ga", 0.6667, 0.8333, 0.4979], ["Ga", 0.5, 0.0, 0.4979], ["Ga", 0.6667, 0.3333, 0.4979], ["Ga", 0.8333, 0.6667, 0.4979], ["Ga", 0.8333, 0.1667, 0.4979], ["N", 0.1667, 0.6667, 0.4839], ["N", 0.3333, 1.0, 0.4839], ["N", 0.1667, 0.1667, 0.4839], ["N", 0.3333, 0.5, 0.4839], ["N", 0.5, 0.8333, 0.4839], ["N", 0.5, 0.3333, 0.4839], ["N", 0.6667, 0.6667, 0.4839], ["N", 0.8333, 1.0, 0.4839], ["N", 0.6667, 0.1667, 0.4839], ["N", 0.8333, 0.5, 0.4839], ["N", 0.0, 0.8333, 0.4839], ["N", 1.0, 0.3333, 0.4839], ["Ga", 0.1667, 0.6667, 0.4413], ["Ga", 0.3333, 1.0, 0.4413], ["Ga", 0.1667, 0.1667, 0.4413], ["Ga", 0.3333, 0.5, 0.4413], ["Ga", 0.5, 0.8333, 0.4413], ["Ga", 0.5, 0.3333, 0.4413], ["Ga", 0.6667, 0.6667, 0.4413], ["Ga", 0.8333, 1.0, 0.4413], ["Ga", 0.6667, 0.1667, 0.4413], ["Ga", 0.8333, 0.5, 0.4413], ["Ga", 0.0, 0.8333, 0.4413], ["Ga", 1.0, 0.3333, 0.4413], ["N", 0.0, 0.5, 0.4274], ["N", 0.1667, 0.8333, 0.4274], ["N", 0.0, 0.0, 0.4274], ["N", 0.1667, 0.3333, 0.4274], ["N", 0.3333, 0.6667, 0.4274], ["N", 0.3333, 0.1667, 0.4274], ["N", 0.5, 0.5, 0.4274], ["N", 0.6667, 0.8333, 0.4274], ["N", 0.5, 0.0, 0.4274], ["N", 0.6667, 0.3333, 0.4274], ["N", 0.8333, 0.6667, 0.4274], ["N", 0.8333, 0.1667, 0.4274], ["Ga", 0.0, 0.5, 0.3848], ["Ga", 0.1667, 0.8333, 0.3848], ["Ga", 0.0, 0.0, 0.3848], ["Ga", 0.1667, 0.3333, 0.3848], ["Ga", 0.3333, 0.6667, 0.3848], ["Ga", 0.3333, 0.1667, 0.3848], ["Ga", 0.5, 0.5, 0.3848], ["Ga", 0.6667, 0.8333, 0.3848], ["Ga", 0.5, 0.0, 0.3848], ["Ga", 0.6667, 0.3333, 0.3848], ["Ga", 0.8333, 0.6667, 0.3848], ["Ga", 0.8333, 0.1667, 0.3848], ["N", 0.1667, 0.6667, 0.3708], ["N", 0.3333, 1.0, 0.3708], ["N", 0.1667, 0.1667, 0.3708], ["N", 0.3333, 0.5, 0.3708], ["N", 0.5, 0.8333, 0.3708], ["N", 0.5, 0.3333, 0.3708], ["N", 0.6667, 0.6667, 0.3708], ["N", 0.8333, 1.0, 0.3708], ["N", 0.6667, 0.1667, 0.3708], ["N", 0.8333, 0.5, 0.3708], ["N", 0.0, 0.8333, 0.3708], ["N", 1.0, 0.3333, 0.3708], ["H", 0.3333, 1.0, 0.3486], ["H", 0.1667, 0.1667, 0.3486], ["H", 0.3333, 0.5, 0.3486], ["H", 0.5, 0.8333, 0.3486], ["H", 0.6667, 0.6667, 0.3486], ["H", 0.6667, 0.1667, 0.3486], ["H", 0.8333, 0.5, 0.3486], ["H", 0.0, 0.8333, 0.3486], ["H", 1.0, 0.3333, 0.3486], ["Ga", 0.0044, 0.4991, 0.9998], ["Ga", 0.1597, 0.8313, 0.0019], ["Ga", 0.9969, 0.0127, 0.9942], ["Ga", 0.1537, 0.3193, 0.9982], ["Ga", 0.3307, 0.672, 0.0006], ["Ga", 0.3373, 0.1674, 0.0073], ["Ga", 0.4975, 0.5025, 0.9996], ["Ga", 0.6648, 0.8323, 0.999], ["Ga", 0.505, 0.002, 0.997], ["Ga", 0.6696, 0.3359, 0.0018], ["Ga", 0.8302, 0.6651, 0.0018], ["Ga", 0.8292, 0.1669, 0.0012], ["N", 0.1628, 0.6681, 0.0152], ["N", 0.335, 0.9976, 0.0127], ["N", 0.1696, 0.1629, 0.0144], ["N", 0.3251, 0.4965, 0.0117], ["N", 0.5032, 0.8378, 0.0138], ["N", 0.5015, 0.3376, 0.0144], ["N", 0.6616, 0.6651, 0.0148], ["N", 0.8314, 0.9992, 0.0132], ["N", 0.662, 0.1665, 0.015], ["N", 0.8386, 0.5016, 0.0143], ["N", 0.9966, 0.8384, 0.0133], ["N", 0.9983, 0.3328, 0.0149], ["Ga", 0.1656, 0.666, 0.0569], ["Ga", 0.3344, 0.9978, 0.0567], ["Ga", 0.1644, 0.1656, 0.0569], ["Ga", 0.3316, 0.4989, 0.0553], ["Ga", 0.5016, 0.8347, 0.0559], ["Ga", 0.5018, 0.3358, 0.0573], ["Ga", 0.6658, 0.6672, 0.0566], ["Ga", 0.8334, 0.9992, 0.0555], ["Ga", 0.6659, 0.1658, 0.0566], ["Ga", 0.8353, 0.5007, 0.0565], ["Ga", 0.9991, 0.8348, 0.0557], ["Ga", 0.9998, 0.3336, 0.0566], ["N", 0.0, 0.5, 0.0705], ["N", 0.1667, 0.8333, 0.0705], ["N", 0.0, 0.0, 0.0705], ["N", 0.1667, 0.3333, 0.0705], ["N", 0.3333, 0.6667, 0.0705], ["N", 0.3333, 0.1667, 0.0705], ["N", 0.5, 0.5, 0.0705], ["N", 0.6667, 0.8333, 0.0705], ["N", 0.5, 0.0, 0.0705], ["N", 0.6667, 0.3333, 0.0705], ["N", 0.8333, 0.6667, 0.0705], ["N", 0.8333, 0.1667, 0.0705], ["Ga", 0.0, 0.5, 0.1131], ["Ga", 0.1667, 0.8333, 0.1131], ["Ga", 0.0, 0.0, 0.1131], ["Ga", 0.1667, 0.3333, 0.1131], ["Ga", 0.3333, 0.6667, 0.1131], ["Ga", 0.3333, 0.1667, 0.1131], ["Ga", 0.5, 0.5, 0.1131], ["Ga", 0.6667, 0.8333, 0.1131], ["Ga", 0.5, 0.0, 0.1131], ["Ga", 0.6667, 0.3333, 0.1131], ["Ga", 0.8333, 0.6667, 0.1131], ["Ga", 0.8333, 0.1667, 0.1131], ["N", 0.1667, 0.6667, 0.127], ["N", 0.3333, 1.0, 0.127], ["N", 0.1667, 0.1667, 0.127], ["N", 0.3333, 0.5, 0.127], ["N", 0.5, 0.8333, 0.127], ["N", 0.5, 0.3333, 0.127], ["N", 0.6667, 0.6667, 0.127], ["N", 0.8333, 1.0, 0.127], ["N", 0.6667, 0.1667, 0.127], ["N", 0.8333, 0.5, 0.127], ["N", 0.0, 0.8333, 0.127], ["N", 1.0, 0.3333, 0.127], ["Ga", 0.1667, 0.6667, 0.1697], ["Ga", 0.3333, 1.0, 0.1697], ["Ga", 0.1667, 0.1667, 0.1697], ["Ga", 0.3333, 0.5, 0.1697], ["Ga", 0.5, 0.8333, 0.1697], ["Ga", 0.5, 0.3333, 0.1697], ["Ga", 0.6667, 0.6667, 0.1697], ["Ga", 0.8333, 1.0, 0.1697], ["Ga", 0.6667, 0.1667, 0.1697], ["Ga", 0.8333, 0.5, 0.1697], ["Ga", 0.0, 0.8333, 0.1697], ["Ga", 1.0, 0.3333, 0.1697], ["N", 0.0, 0.5, 0.1836], ["N", 0.1667, 0.8333, 0.1836], ["N", 0.0, 0.0, 0.1836], ["N", 0.1667, 0.3333, 0.1836], ["N", 0.3333, 0.6667, 0.1836], ["N", 0.3333, 0.1667, 0.1836], ["N", 0.5, 0.5, 0.1836], ["N", 0.6667, 0.8333, 0.1836], ["N", 0.5, 0.0, 0.1836], ["N", 0.6667, 0.3333, 0.1836], ["N", 0.8333, 0.6667, 0.1836], ["N", 0.8333, 0.1667, 0.1836], ["Ga", 0.0, 0.5, 0.2262], ["Ga", 0.1667, 0.8333, 0.2262], ["Ga", 0.0, 0.0, 0.2262], ["Ga", 0.1667, 0.3333, 0.2262], ["Ga", 0.3333, 0.6667, 0.2262], ["Ga", 0.3333, 0.1667, 0.2262], ["Ga", 0.5, 0.5, 0.2262], ["Ga", 0.6667, 0.8333, 0.2262], ["Ga", 0.5, 0.0, 0.2262], ["Ga", 0.6667, 0.3333, 0.2262], ["Ga", 0.8333, 0.6667, 0.2262], ["Ga", 0.8333, 0.1667, 0.2262], ["N", 0.1667, 0.6667, 0.2402], ["N", 0.3333, 1.0, 0.2402], ["N", 0.1667, 0.1667, 0.2402], ["N", 0.3333, 0.5, 0.2402], ["N", 0.5, 0.8333, 0.2402], ["N", 0.5, 0.3333, 0.2402], ["N", 0.6667, 0.6667, 0.2402], ["N", 0.8333, 1.0, 0.2402], ["N", 0.6667, 0.1667, 0.2402], ["N", 0.8333, 0.5, 0.2402], ["N", 0.0, 0.8333, 0.2402], ["N", 1.0, 0.3333, 0.2402], ["H", 0.3333, 1.0, 0.2624], ["H", 0.1667, 0.1667, 0.2624], ["H", 0.3333, 0.5, 0.2624], ["H", 0.5, 0.8333, 0.2624], ["H", 0.6667, 0.6667, 0.2624], ["H", 0.6667, 0.1667, 0.2624], ["H", 0.8333, 0.5, 0.2624], ["H", 0.0, 0.8333, 0.2624], ["H", 1.0, 0.3333, 0.2624], ["O", 0.0855, 0.4424, 0.7947], ["O", 0.3521, 0.0865, 0.8753], ["Si", 0.7222, 0.7944, 0.7639], ["Be", 0.7387, 0.1922, 0.6726], ["O", 0.3174, 0.2395, 0.7982], ["Be", 0.5024, 0.9154, 0.6752], ["O", 0.5042, 0.4901, 0.9592], ["Be", 0.9779, 0.0647, 0.7052], ["O", 0.3808, 0.8792, 0.7683], ["O", 0.7066, 0.5102, 0.693], ["Be", 0.5577, 0.0653, 0.8263], ["O", 0.9752, 0.6048, 0.6444], ["Be", 0.4655, 0.1947, 0.7371], ["Si", 0.1461, 0.9905, 0.746], ["O", 0.2483, 0.4382, 0.9472], ["O", 0.1918, 0.8548, 0.6479], ["O", 0.802, 0.3053, 0.6994], ["Be", 0.155, 0.8102, 0.8192], ["O", 0.1501, 0.8431, 0.7399], ["O", 0.0154, 0.8128, 0.8245], ["O", 0.4588, 0.52, 0.8058], ["O", 0.8232, 0.7763, 0.7865], ["O", 0.884, 0.4132, 0.8838], ["O", 0.6192, 0.3142, 0.8697], ["Be", 0.9076, 0.6564, 0.8402], ["Be", 0.3924, 0.9879, 0.8592], ["Be", 0.7048, 0.4871, 0.9492], ["Be", 0.8637, 0.2633, 0.8998], ["Be", 0.8711, 0.1679, 0.8488], ["Be", 0.7634, 0.6167, 0.7246], ["O", 0.0093, 0.9896, 0.7331], ["Si", 0.407, 0.4966, 0.9339], ["Si", 0.0048, 0.3134, 0.7731], ["Si", 0.2693, 0.6355, 0.6803], ["Si", 0.0672, 0.8773, 0.9382], ["Si", 0.32, 0.7212, 0.8415], ["O", 0.6028, 0.0104, 0.7987], ["Be", 0.483, 0.6608, 0.7999], ["Be", 0.6817, 0.2069, 0.9496], ["Si", 0.8249, 0.6739, 0.9007], ["O", 0.1163, 0.9841, 0.781], ["O", 0.2771, 0.8472, 0.8415], ["O", 0.8013, 0.7156, 0.6507], ["O", 0.2857, 0.12, 0.7315], ["O", 0.2556, 0.5943, 0.6462], ["Si", 0.3519, 0.7042, 0.9061], ["Si", 0.7263, 0.3678, 0.895], ["O", 0.16, 0.8344, 0.9598], ["O", 0.4262, 0.3417, 0.8494], ["O", 0.7963, 0.9754, 0.7667], ["Be", 0.4404, 0.1927, 0.7948], ["Be", 0.4888, 0.861, 0.7861], ["O", 0.1863, 0.0218, 0.9231], ["Be", 0.6535, 0.0174, 0.8824], ["Be", 0.1633, 0.1352, 0.6596], ["Be", 0.0656, 0.5667, 0.8092], ["O", 0.838, 0.22, 0.7792], ["O", 0.0458, 0.4978, 0.9607], ["O", 0.6109, 0.9264, 0.9114], ["O", 0.3373, 0.7328, 0.9643], ["Be", 0.3261, 0.0022, 0.6541], ["O", 0.0398, 0.183, 0.9696], ["Be", 0.2171, 0.3497, 0.6859], ["Be", 0.9325, 0.4327, 0.8521], ["O", 0.7143, 0.243, 0.9161], ["Be", 0.2717, 0.799, 0.9483], ["O", 0.5347, 0.4931, 0.6501], ["O", 0.2177, 0.3539, 0.8337], ["O", 0.5697, 0.764, 0.7758], ["O", 0.0046, 0.7957, 0.6879], ["Si", 0.072, 0.7252, 0.6671], ["Be", 0.3565, 0.3375, 0.8795], ["Be", 0.9725, 0.8468, 0.7939], ["O", 0.3107, 0.1342, 0.6513], ["O", 0.8289, 0.0611, 0.8243], ["O", 0.1433, 0.6683, 0.6894], ["O", 0.5333, 0.048, 0.9571], ["O", 0.2023, 0.2055, 0.8805], ["O", 0.1765, 0.5784, 0.8369], ["Be", 0.1446, 0.2074, 0.8494], ["O", 0.6724, 0.3436, 0.9621], ["Be", 0.0394, 0.9447, 0.8429], ["Be", 0.9195, 0.8595, 0.6676], ["O", 0.6521, 0.0301, 0.6872], ["Si", 0.7545, 0.9878, 0.6696], ["Be", 0.5109, 0.9531, 0.9306], ["O", 0.0854, 0.085, 0.8284], ["Be", 0.0094, 0.7362, 0.7205], ["O", 0.2067, 0.4829, 0.6979], ["O", 0.0114, 0.3792, 0.7406], ["O", 0.7473, 0.752, 0.9149], ["Be", 0.1459, 0.1341, 0.7963], ["Be", 0.4836, 0.2331, 0.8532], ["Be", 0.9415, 0.2042, 0.9492], ["O", 0.4222, 0.747, 0.8144], ["O", 0.6496, 0.8674, 0.6479], ["O", 0.9385, 0.5429, 0.8297], ["O", 0.5429, 0.0073, 0.8583], ["O", 0.3633, 0.3625, 0.6966], ["O", 0.3898, 0.7185, 0.8719], ["O", 0.9586, 0.9047, 0.9571], ["O", 0.5391, 0.2417, 0.7076], ["O", 0.8928, 0.6219, 0.7346], ["O", 0.0689, 0.9355, 0.8737], ["Be", 0.1424, 0.5041, 0.7275], ["Be", 0.9432, 0.0776, 0.7497], ["O", 0.8287, 0.6582, 0.8666], ["O", 0.0597, 0.1982, 0.7732], ["Be", 0.8906, 0.2668, 0.7206], ["O", 0.4157, 0.4199, 0.9058], ["O", 0.476, 0.1449, 0.8244], ["O", 0.6819, 0.8201, 0.9596], ["O", 0.457, 0.988, 0.651], ["Be", 0.1193, 0.4161, 0.8286], ["O", 0.9759, 0.3236, 0.8437], ["Si", 0.679, 0.3489, 0.6916], ["Si", 0.2263, 0.7654, 0.7609], ["O", 0.7873, 0.6357, 0.9628], ["O", 0.6786, 0.2962, 0.6563], ["O", 0.4139, 0.7704, 0.6876], ["O", 0.9798, 0.7474, 0.9163], ["O", 0.8095, 0.1312, 0.8792], ["O", 0.0323, 0.9966, 0.6477], ["O", 0.1358, 0.717, 0.792], ["O", 0.8563, 0.9434, 0.6853], ["Be", 0.6343, 0.8068, 0.9259], ["O", 0.9085, 0.1394, 0.7214], ["O", 0.1917, 0.5761, 0.9098], ["O", 0.4607, 0.6617, 0.9222], ["O", 0.7371, 0.5043, 0.9139], ["O", 0.8055, 0.1817, 0.962], ["O", 0.8359, 0.1471, 0.6528], ["Be", 0.6801, 0.5834, 0.6659], ["Be", 0.3981, 0.3817, 0.6646], ["Si", 0.3642, 0.373, 0.8199], ["Si", 0.2027, 0.059, 0.8886], ["Si", 0.1167, 0.4572, 0.9351], ["O", 0.2355, 0.3215, 0.6502], ["O", 0.1306, 0.1707, 0.6922], ["O", 0.7087, 0.7154, 0.7339], ["O", 0.2115, 0.6376, 0.7432], ["Be", 0.7907, 0.7742, 0.9501], ["O", 0.5076, 0.2084, 0.767], ["Be", 0.2737, 0.2167, 0.7087], ["O", 0.3527, 0.8457, 0.918], ["O", 0.9975, 0.3054, 0.9216], ["Si", 0.767, 0.0639, 0.7935]]}, "definitions": "The barrier for holes is the channel's valence edge less the insulator's, and that for electrons is the insulator's conduction edge less the channel's. By our own rule, the glass's valence edge passes over one filled level for every 20 anions, which in oxides usually puts it 0.2 to 0.7 eV under the highest, and with nitrogen can put it further. Its conduction edge passes over up to as many empty levels that are spread over fewer than ten atoms.", "run_times": ["r²SCAN and HSE06 on the channel's crystal (4 atoms): 11 s on 16 vCPUs (Intel Xeon).", "melt, quench and vibrations of the glass with PET-MAD, 6 runs (138 atoms): 3,272 to 3,628 s each on 4 vCPUs (AMD EPYC).", "r²SCAN relaxation of the glass in the DFT code, 6 runs (138 atoms): 117 to 315 s each on 16 vCPUs (AMD EPYC).", "levels of the glass in the DFT code, once with HSE06 and twice with dielectric-dependent PBE0, 6 runs (138 atoms): 166 to 280 s each on 16 vCPUs (AMD EPYC, Intel Xeon).", "melt and quench of the insulator on the channel with PET-MAD, 10 runs (315 atoms): 1,705 to 2,707 s each on 16 vCPUs (AMD EPYC).", "r²SCAN relaxation of the stack in the DFT code, 10 runs (405 atoms): 248 to 1,138 s each on 16 vCPUs (AMD EPYC, Intel Xeon)."]}